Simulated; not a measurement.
{"formula": "CsErS2", "space_group": "P6_3/mmc", "property": "orbital make-up of the electronic states", "method": {"name": "r²SCAN+rVV10, with Löwdin's projections of the states", "program": "our DFT code", "known_error": "In our tests on 61 crystals, our DFT code and VASP agreed within 0.05 eV on a centre and 1 point on a share nine times in ten, but another choice of orbitals often changes a share by 10 to 60% of itself, and typically moves a centre by 0.1 eV, or by 0.3 for an early metal's d and 0.7 for a metal's p."}, "notes": ["Our DFT code projects the states on free atoms' orbitals, made orthogonal by Löwdin's method, and our own script averages over energy, so counts and shares are approximate.", "A shell's centre is the mean energy of the middle 80% of its filled states, over all its element's atoms, and its marks are the means around their 10% and 90% points. Its count includes its share of the bonds, so a formally empty shell has one too.", "Energies are from the valence-band top, and states are counted down to −17 eV. A shell may have gaps between its marks, so its centre is a mean and needn't be a level. Weight in a distant band can pull a mark far out, and the centre too.", "The shares of the highest filled and the lowest empty state are means over any states that are degenerate with them. Those within 0.3 eV can differ, since a flatter band nearby can outweigh that state.", "The rest of the states lies in shells that aren't named, such as most elements' outer s, or in no orbital, as between the atoms. Most metals' empty p shells aren't projected on, so their neighbours' counts and shares take in part of that weight.", "The empty d shell of Cs isn't projected on, so the other atoms' shares take in part of that weight.", "The d shell of Er is wide enough to take in part of the neighbours' states, so its weight in the filled states can be too high.", "These states are calculated without spin–orbit coupling, which would split Cs 5p.", "The remaining notes are on the crystal's structure and ground state.", "Er is calculated as trivalent, with its 4f electrons held in the core, so their moment and levels are left out. Its PAW file is pslibrary's, regenerated with an added f projector that was set by agreement with VASP.", "The gap in r²SCAN+rVV10 is usually too narrow, but the 4f levels that are left out, above all Pr's and Tb's, can really lie inside a wide gap, and make the real one narrower still."], "structure": {"cell": {"a": 4.014, "c": 15.987}, "sites": [["Cs", "2c", "1/3", "2/3", 0.25], ["Er", "2a", 0, 0, 0], ["S", "4f", "1/3", "2/3", 0.5909]], "relaxed_in": "r²SCAN+rVV10", "starting_structure": "a calculated one from the Open Quantum Materials Database"}, "values": {"filled_shells": {"Cs 5p": {"electrons_per_atom": 5.9, "centre_eV": -8.0, "lower_mark_eV": -8.7, "upper_mark_eV": -7.6}, "Er 5d": {"electrons_per_atom": 1.8, "centre_eV": null, "lower_mark_eV": null, "upper_mark_eV": -1.1}, "S 3p": {"electrons_per_atom": 4.9, "centre_eV": -1.42, "lower_mark_eV": -2.6, "upper_mark_eV": -0.4}}, "shares_within_0.3_eV_of_the_valence_band_top_percent": {"S 3p": 94, "Er 5d": 2, "the rest": 4}, "shares_within_0.3_eV_of_the_conduction_band_bottom_percent": {"Er 5d": 59, "S 3p": 5, "the rest": 36}, "shares_of_the_highest_filled_state_percent": {"S 3p": 98, "the rest": 2}, "shares_of_the_lowest_empty_state_percent": {"Er 5d": 59, "S 3p": 4, "the rest": 38}}, "ground_state": {"method": "r²SCAN+rVV10", "program": "our DFT code", "energy_above_hull_meV_per_atom": 0, "magnetic_order_without_4f_moments": "none"}, "notes_on_the_results": {"notes": ["Part of Er 5d lies far down, among the s bands, which pull its lower mark down to −11.2 eV, and can pull its centre too, which comes out at −2.98 eV, so neither is given as a value.", "The highest energy at which Cs 5p holds most of the states is −7.48 eV, and the next band begins 4.20 eV above that."]}, "run_times": {"this_property": ["Our DFT code, r²SCAN+rVV10 single point with density of states (8 atoms, 147 k-points, 1,024-point k-mesh for the density of states): 12 s on 16 vCPUs (AMD EPYC)."]}}